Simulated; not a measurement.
{"formula": "Li4CoPoO6", "space_group": "C2", "property": "band gap", "method": {"name": "HSE06, without phonons or spin–orbit coupling, but for the values that name the coupling", "program": "dft", "known_error": "In our tests on 44 magnetic insulators of 3d metals, HSE06 missed the measured gap, mostly an edge of absorption, by 0.7 eV on average, and was usually too wide."}, "notes": ["Whether the gap is direct is judged in the zone of the magnetic cell, which is twice as large as the crystal's primitive cell and folds its bands.", "That is with the moments along c, and is only an estimate, since a magnet's band edges may be other states in the two methods.", "The remaining notes are on the crystal's structure and ground state.", "Nearly all the compounds of Po from which the hull is built are copies of like elements' compounds, so a missing competing phase is likelier than usual.", "r²SCAN+U can choose the wrong magnetic order, or give one to a crystal that really has none."], "values": {"band_gap_eV": 1.92, "gap_type": "indirect", "least_direct_gap_eV": 2.0, "band_gap_with_spin_orbit_eV": 1.95, "sizes_of_the_largest_moments_within_atomic_spheres_μB": {"Co": 2.63}}, "structure": {"cell": {"a": 5.264, "b": 9.125, "c": 5.201, "beta": 109.86}, "sites": [["Li", "2a", 0, 0, 0], ["Li", "2a", 0, 0.3277, 0], ["Li", "2a", 0, 0.6483, 0], ["Li", "2b", 0, 0.4902, 0.5], ["Co", "2b", 0, 0.1577, 0.5], ["Po", "2b", 0, 0.8249, 0.5], ["O", "4c", 0.2313, 0.9868, 0.7425], ["O", "4c", 0.2448, 0.6662, 0.7391], ["O", "4c", 0.2419, 0.8211, 0.2662]], "relaxed_in": "r²SCAN+U (U = 2.3 eV on Co)", "starting_structure": "a guess, made by putting other elements into another crystal's structure, with its cell estimated from like compounds, by learned potentials and a fit to DFT's volumes"}, "ground_state": {"method": "r²SCAN+U", "program": "dft", "energy_above_hull_meV_per_atom": 41, "band_gap_eV": 1.26, "band_gap_with_spin_orbit_eV": 1.28, "magnetic_order": "antiferromagnetic"}, "notes_on_the_results": {"notes": ["The gap with spin–orbit coupling is HSE06's, plus the 0.03 eV that the coupling adds to the gap in r²SCAN+U on this structure."]}, "run_times": {"this_property": ["HSE06 single point with band energies (24 atoms, 36 k-points, bands at 4 k-points, spin-polarised): 82 s on 16 vCPUs (AMD EPYC)."]}}